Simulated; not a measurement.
{"series": "HF* → F* + H* on Al₃Ti(110)", "what_changes": "the layer that covers the face", "about": "These values are gathered from the members' own records, and the series may have further members that aren't given here. A pair of members is compared in the methods that have both. The methods disagree on it if two put it in opposite orders, each by more than any stated margin, and it's otherwise too close to tell if one is within that margin. Signs are counted likewise. A percentage is null where the mean size is within the margin. Agreement between methods doesn't show that they're right.", "quantities": [{"quantity": "the top above the free molecule, in eV", "methods_and_checks": ["Plane-wave PAW DFT. rev-vdW-DF2 made the structures and vibrations, from starts that learned potentials proposed, and r²SCAN+rVV10, optB88-vdW and RPBE are single points on those structures. optB88-vdW is close kin to rev-vdW-DF2, so their agreement shows little. RPBE has no dispersion, so it binds large fragments too weakly, to the slab and to each other. A star marks what is adsorbed. Energies are electronic, with no zero-point energy unless they say so. PET-MAD ran with D3 dispersion. A covered cell keeps its whole layer, and no barrier to getting through that is counted. Against 15 barriers of small molecules on Ru, Rh, Ir and NiAl, derived from measurements (three are those of functionals that match molecular beams, one of them RPBE), the mean absolute error was 0.41 eV (46% of the mean size) in rev-vdW-DF2, 0.50 (55%) in r²SCAN+rVV10, 0.35 (39%) in optB88-vdW and 0.16 (18%) in RPBE. On average rev-vdW-DF2 put the 7 from the gas 0.56 eV (77%) too low, the 5 splittings on the surface 0.29 eV (31%) too low and the 3 recombinations 0.28 eV (22%) too high. In rev-vdW-DF2, 29 differences between them of over 0.2 eV (0.87 on average) were 58% off, and 86% had the right sign. So rev-vdW-DF2 missed our pass mark (0.2 eV and 25%, with differences under 50% off and 85% right in sign). RPBE met it. Trends between faces are barely tested. No measured case had a halogen, a precursor or a large ligand, or was on Mo or a silicide. That check is of clean faces. Among spectators only two values were checked, water's binding among O on Ru and CO's barrier to burning among O on Rh (with 0.44 of a layer, against the measured 0.5), and the mean absolute error was 0.18 eV (20% of the mean size) in rev-vdW-DF2, 0.33 (37%) in r²SCAN+rVV10, 0.18 (21%) in optB88-vdW and 0.27 (30%) in RPBE. These are too few for a pass."], "members": [{"member": "none", "rev-vdW-DF2": -0.11, "r²SCAN+rVV10": -0.14, "optB88-vdW": -0.11, "RPBE": 0.16}, {"member": "F*, 21 in the cell, or 15.0 a nm²", "note": "The saddle's mode hardly changes the reacting F–H distance, so it's mainly another motion, such as a turn, a slide or an approach to the slab. Its own record lists doubts. ", "r²SCAN+rVV10": 1.47, "optB88-vdW": 1.31, "RPBE": 2.0}]}]}